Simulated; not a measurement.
{"formula": "YbRh2", "space_group": "Fd-3m", "property": "surface energy and work function", "of": {"face": "(3 1 1)", "terminations": ["Rh, with Yb at 0.84 Å beneath it as cut", "Yb, with 3 Rh at 0.28 Å beneath it as cut"]}, "method": {"name": "r²SCAN on a slab", "program": "dft", "known_error": "In our r²SCAN tests on four faces of Fe and Ni, work functions were 0.25 to 1.0 eV too low, and Fe's mean surface energy matched measurement; other magnets' are untested."}, "notes": ["The slab was started in the crystal's magnetic order, and no other was tried at the face.", "Its f electrons can settle in other orbitals than the crystal's, which isn't checked directly. In our tests that moved a metal's surface energy by about 0.1 J/m², and made an oxide's far too high.", "The surface stress is rough: in our test on one face of a metal, it went from 0.8 to 1.9 N/m with the mesh and the thickness.", "The moments are sizes, for each element's outermost atoms, however deep those lie. Each is within a sphere whose radius is about 0.4 of its atom's shortest bond, so a change in that bond at the face changes the value by that alone.", "The cut breaks 32.5 Yb–Rh (3.09 Å), 15.2 Rh–Rh (2.64 Å) and 6.5 Yb–Yb (3.23 Å) bonds per nm², for the two new faces together.", "The slab's two sides differ, so its energy and stress are their means, and any pair of numbers is in the order of the terminations.", "The slab is bare and stoichiometric. A learned potential (PET-OMat) chose its cut and starting positions, from which r²SCAN relaxed it, with its middle held. A reconstruction may have been missed, and no other thickness was tried.", "The values leave out spin–orbit coupling.", "The remaining notes are on the crystal's structure and ground state.", "r²SCAN binds trivalent Yb too weakly, by about 0.6 eV for each Yb atom beyond its usual error, and divalent YbCl₂ by 0.4, in our tests against measurement. It also puts Yb's filled 4f levels too high, which narrows the gap of a compound of divalent Yb or closes it.", "r²SCAN can give a metal moments that are too large, or that the real one lacks, and can choose the wrong order."], "caution": "Some of these results are doubtful; see the notes after them.", "structure": {"origin_choice": 2, "cell": {"a": 7.462}, "sites": [["Yb", "8a", 0.125, 0.125, 0.125], ["Rh", "16d", 0.5, 0.5, 0.5]], "relaxed_in": "r²SCAN", "starting_structure": "a measured one from the Crystallography Open Database", "slab": {"atoms": 60, "thickness_A": 11.2, "surface_cell": {"a": 9.14, "b": 10.55, "gamma": 106.8}}}, "values": {"mean_surface_energy_J_per_m2": 1.85, "work_function_eV": [3.91, 3.6], "mean_tensile_surface_stress_averaged_over_directions_N_per_m": 2.1, "outer_atoms_move_out_from_slab_middle_A": [{"Rh": -0.21}, {"Yb": 0.0}], "moment_within_spheres_of_topmost_atoms_μB": [{"Yb": 0.31}, {"Yb": 0.3}], "their_moment_within_spheres_in_the_crystal_μB": [{"Yb": 0.45}, {"Yb": 0.45}]}, "ground_state": {"method": "r²SCAN", "program": "dft", "energy_above_hull_meV_per_atom": 0, "magnetic_order": "antiferromagnetic"}, "notes_on_the_results": {"notes": ["Those differ slightly, which adds to the error of any difference between the runs, and can by itself fail a check.", "Another cut of this face gives 1.85 J/m²."]}, "run_times": {"this_property": ["The learned potential PET-OMat, first guess at the structure, which DFT may not use (12 atoms): 10 s on 4 vCPUs (AMD EPYC).", "The learned potential PET-OMat, screening and relaxations of candidate slabs, 3 runs (at most 96 atoms): from 48 s (1 face) to 2.4 min (7 faces) on 16 vCPUs (AMD EPYC), summing to 4.3 min.", "r²SCAN relaxation in a fixed cell, 4 runs (spin-polarised, cell with vacuum): from 4.5 min (48 atoms, 28 k-points, 5 steps) to 17 min (60 atoms, 16 k-points, 6 steps) on 16 vCPUs (AMD EPYC), summing to 45 min.", "r²SCAN single point, 9 runs (spin-polarised): from 51 s (12 atoms, 1,089 k-points) to 46 min (60 atoms, 36 k-points, cell with vacuum) on 16 vCPUs (AMD EPYC), summing to 90 min.", "r²SCAN relaxation in a fixed cell, with its SCF unconverged, 4 runs (spin-polarised, cell with vacuum): from 14 min (24 atoms, 49 k-points) to 79 min (48 atoms, 25 k-points) on 16 vCPUs (AMD EPYC), summing to 3.8 h.", "r²SCAN relaxation in a fixed cell, unfinished, 2 runs (36 atoms, 28 k-points, spin-polarised, cell with vacuum): 5.0 h each on 32 vCPUs (AMD EPYC).", "r²SCAN relaxation in a fixed cell, 2 runs (spin-polarised, cell with vacuum): 61 min (24 atoms, 49 k-points, 4 steps) and 3.3 h (48 atoms, 25 k-points, 5 steps) on 32 vCPUs (AMD EPYC).", "r²SCAN single point, with its SCF unconverged (24 atoms, 121 k-points, spin-polarised, cell with vacuum): 55 min on 16 vCPUs (AMD EPYC).", "r²SCAN single point (24 atoms, 121 k-points, spin-polarised, cell with vacuum): 87 min on 32 vCPUs (Intel Xeon).", "r²SCAN single point (24 atoms, 576 k-points, spin-polarised): 6.9 min on 16 vCPUs (AMD EPYC).", "Together these used 618 vCPU-hours.", "These runs were for 8 cuts of its faces together."]}}